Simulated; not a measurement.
{"formula": "AgInP2O7", "space_group": "P2_1/c", "property": "large polarons", "method": {"name": "r²SCAN, by Fröhlich's model and Feynman's solution of it, from the band masses, the Born charges and the vibrations at Γ", "program": "dft", "known_error": "In our tests on six simple semiconductors and halides, the electrons' coupling lay within 20% of the value that follows from measurements in five (listed by Devreese, arXiv:cond-mat/0004497) and was half of it in CuCl (whose measured phonon we took from memory), and holes, edges of d or f bands and compounds of Pb, Bi or Po weren't tested."}, "notes": ["Spin–orbit coupling is left out. Where an edge is made of the levels of In, other than s levels, it can change that carrier's mass severalfold, and the other values change with the mass.", "Masses are in electron masses, at the polar phonons' energy from each band edge, and α is the Fröhlich coupling. The model leaves out short-range forces, which can trap a carrier whatever its α.", "The remaining notes are on the crystal's structure and ground state.", "r²SCAN puts Cu's and Ag's filled d levels too high, so such a compound's gap is typically 0.8 to 1.5 eV too narrow, and can close."], "caution": "Some of these results are doubtful; see the notes after them.", "structure": {"cell": {"a": 7.504, "b": 8.302, "c": 9.859, "beta": 111.93}, "sites": [["Ag", "4e", 0.2021, 0.0293, 0.1895], ["In", "4e", 0.2453, 0.0041, 0.7461], ["P", "4e", 0.1769, 0.7114, 0.9484], ["P", "4e", 0.4216, 0.2476, 0.0376], ["O", "4e", 0.0439, 0.5889, 0.8465], ["O", "4e", 0.1347, 0.6145, 0.3939], ["O", "4e", 0.1941, 0.7032, 0.1065], ["O", "4e", 0.3251, 0.2156, 0.8751], ["O", "4e", 0.309, 0.1334, 0.5877], ["O", "4e", 0.3785, 0.6627, 0.9368], ["O", "4e", 0.471, 0.0936, 0.1305]], "relaxed_in": "r²SCAN", "starting_structure": "a measured one from the Crystallography Open Database"}, "values": {"electron_frohlich_coupling": null, "electron_polaron_binding_meV": null, "electron_polaron_mass_m_e": null, "hole_frohlich_coupling": null, "hole_polaron_binding_meV": null, "hole_polaron_mass_m_e": null, "mean_longitudinal_polar_phonon_meV": null}, "ground_state": {"method": "r²SCAN", "program": "dft", "energy_above_hull_meV_per_atom": 0, "magnetic_order": "none"}, "notes_on_the_results": {"notes": ["A polar vibration is so soft that the coupling depends on small errors in the forces. The lowest polar one lies at 33 cm⁻¹, and its kinetic energy is 83% Ag. Adding (2.5 meV)² to the square of each vibration's energy changes the coupling by more than our limit of 8%.", "ε∞ is 2.95 and ε₀ is 8.89, and 1/ε∞ − 1/ε₀, as a mean over directions, is 0.225. The longitudinal polar modes that screen most lie between 5 and 150 meV. One mean stands for them only roughly. Of all this, only ε∞ counts as a value.", "Electrons, at Γ: the conductivity mass is 0.46, and α uses ⟨√m⟩² = 0.46. Summed over the polar modes, α is 3.30, and with a mean phonon of 39 meV the length √(ħ/2mω) is 14.5 Å. The polaron is bound by 136 meV, and its mass is 0.93. None of these numbers for the electrons counts as a value, since they rest on that soft vibration.", "Holes, at Γ: the conductivity mass is 7.4, and α uses ⟨√m⟩² = 7.7. Summed over the polar modes, α is 13.63, and with a mean phonon of 39 meV the length √(ħ/2mω) is 3.6 Å. The polaron is bound by 880 meV, and its mass is 11000. With the band's anisotropy, the coupling is taken to add to the polaron's mass as α = 17.39 would in a round band. By direction and band, the masses run from about 2.8 to 22 or more, so one mass stands for them only roughly. The polaron's binding and mass are unsure, since so strongly coupled a carrier may well trap itself and hop, which a large polaron's model doesn't describe. None of these numbers for the holes counts as a value, since they rest on that soft vibration."]}, "run_times": {"this_property": ["r²SCAN DFPT Γ-point phonons, permittivity and Born charges with their ground state (44 atoms, 20 k-points, further k-points of its own for the field's response): 3.6 min on 16 vCPUs (AMD EPYC).", "r²SCAN single point with band energies (44 atoms, 20 k-points, bands at 105 k-points): 47 s on 16 vCPUs (AMD EPYC).", "Together these used 70 vCPU-minutes."]}}